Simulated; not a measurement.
{"formula": "YIrCuSi2", "space_group": "I-4m2", "property": "plasma frequency and Fermi velocity", "method": {"name": "r²SCAN", "program": "The DFT code and BoltzTraP2 26.3.1", "known_error": "In our tests on 28 metals, its plasma frequencies missed the measured ones by 13% in the median and were mostly too high, most of all in the magnets Fe and FeSn, at 1.7 and 2.6 times the measured."}, "notes": ["BoltzTraP2 interpolated the bands from 264 irreducible k-points. The sums over the Fermi surface are at 300 K, without spin–orbit coupling. The plasma frequency is Drude's, unscreened. All electrons are taken to have one mean free path λ, which isn't calculated. Correlations that make electrons heavier are left out."], "structure": {"cell": {"a": 4.028, "c": 9.916}, "sites": [["Y", "2a", 0, 0, 0], ["Ir", "2c", 0, 0.5, 0.25], ["Cu", "2d", 0, 0.5, 0.75], ["Si", "4e", 0, 0, 0.3799]], "relaxed_in": "r²SCAN", "starting_structure": "a calculated one from the Alexandria database"}, "values": {"plasma_frequency_eV": 4.59, "rms_fermi_velocity_1e5_m_per_s": 4.86, "resistivity_times_mean_free_path_1e-16_ohm_m2": 13.3, "lowest_plasma_frequency_eV": 4.05, "highest_plasma_frequency_eV": 5.52, "resistivity_times_mean_free_path_along_best_axis_1e-16_ohm_m2": 9.58, "resistivity_times_mean_free_path_along_worst_axis_1e-16_ohm_m2": 16.6}, "ground_state": {"method": "r²SCAN", "program": "dft", "energy_above_hull_meV_per_atom": 74, "magnetic_order": "none"}, "notes_on_the_results": {"notes": ["The plasma frequency is 4.05 eV in the ab plane and 5.52 along c, with a root mean square of 4.59. On their own k-mesh, these sums have 0.55 states per eV and atom at the Fermi level.", "The resistivity times λ is 16.6 × 10⁻¹⁶ Ω m² in the ab plane and 9.58 along c, with a harmonic mean of 13.3."]}, "run_times": {"this_property": ["r²SCAN single point with band energies, 3 runs (5 atoms, 576 k-points): from 11 s (bands at 89 k-points) to 22 s (bands at 264 k-points) on 4 vCPUs, summing to 52 s.", "BoltzTraP2, band interpolation and Boltzmann transport, 2 runs (5 atoms, 3 bands): 8 s (89 irreducible k-points) and 8 s (264 irreducible k-points) on 4 vCPUs (AMD EPYC).", "Together these used 4.5 vCPU-minutes."]}}